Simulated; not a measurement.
{"formula": "Rb2ZnSe2", "space_group": "Ibam", "property": "effective masses", "method": {"name": "r²SCAN+rVV10 without spin–orbit coupling or phonons, as the bare bands' conductivity masses, averaged over each edge's carriers at 300 K", "program": "The DFT code and BoltzTraP2 26.3.1", "known_error": "In our tests against HSE06 with spin–orbit coupling, r²SCAN's mean masses were 8% off for the electrons of 12 semiconductors and 13% off for the holes of nine, which were mostly too light."}, "notes": ["A carrier's mass is the harmonic mean over directions.", "The distance to the next band is the least at one k-point, among the states within 0.1 eV of the edge.", "Coordinates of k are in the reciprocal axes of the conventional cell.", "The remaining notes are on the crystal's structure and ground state.", "The gap in r²SCAN+rVV10 is typically 20 to 30% too narrow, by our tests."], "structure": {"cell": {"a": 7.098, "b": 13.625, "c": 6.515}, "sites": [["Rb", "8j", 0.1713, 0.3548, 0], ["Zn", "4a", 0, 0, 0.25], ["Se", "8j", 0.1834, 0.1008, 0]], "relaxed_in": "r²SCAN+rVV10", "starting_structure": "a calculated one, made by putting other elements into a structure from the Materials Project or the Crystallography Open Database and relaxing it with the learned potential PET-OMat"}, "values": {"electron_mass_mₑ": 0.26, "electron_masses_by_direction_mₑ": {"along c": 0.24, "along a": 0.26, "along b": 0.27}, "electron_density_of_states_mass_mₑ": 0.25, "effective_density_of_conduction_states_at_300_K_per_cm3": 3.1e+18, "conduction_bottom_at": "Γ", "distance_to_the_next_conduction_band_eV": 1.3, "hole_mass_mₑ": 2.6, "hole_masses_by_direction_mₑ": {"along a": 1.7, "along c": 2.3, "along b": 7.5}, "hole_density_of_states_mass_mₑ": 6.6, "effective_density_of_valence_states_at_300_K_per_cm3": 4.3e+20, "valence_top_at": "near k = (0, 0, 0.25)", "distance_to_the_next_valence_band_eV": 0.0}, "ground_state": {"method": "r²SCAN+rVV10", "program": "dft", "energy_above_hull_meV_per_atom": 0, "magnetic_order": "none"}, "run_times": {"this_property": ["r²SCAN+rVV10 single point with band energies, 2 runs (10 atoms, 32 k-points): 9 s (bands at 1 k-point) and 21 s (bands at 40 k-points) on 4 vCPUs (Intel Xeon).", "r²SCAN+rVV10 single point with band energies, 5 runs (10 atoms, 32 k-points): from 9 s (bands at 253 k-points) to 20 s (bands at 320 k-points) on 16 vCPUs, summing to 72 s.", "BoltzTraP2, band interpolation and Boltzmann transport (10 atoms, 5 bands, 607 irreducible k-points): 19 s on 4 vCPUs (AMD EPYC).", "Together these used 22 vCPU-minutes."]}}